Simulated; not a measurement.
{"formula": "C15H15N3S", "space_group": "P-1", "property": "relaxed structure and formation energy", "method": {"name": "r²SCAN+rVV10", "program": "dft", "known_error": "On molecular and organic crystals with hydrogen in our tests, none with a Hubbard U, it put 14 formation energies 0.1 eV per atom below their measured enthalpies, and made volumes 5% too small, on average. Its competing phases and elements may have used any of our builds. Put on one zero, their energies agreed within 0.13 meV per atom in nine of ten, but about one magnetic run in fifty ended in another state."}, "notes": ["The hull is built from a list of measured and predicted phases of these elements, in the same method. Most of those were relaxed by a learned potential and then loosely by DFT, which in a few left the potential's cell as it was.", "The formation energy leaves out zero-point energy, which matters with so much hydrogen, and in our tests those of compounds rich in N–H bonds lay 0.06 to 0.19 eV per atom below their measured enthalpies.", "The cohesive energy is relative to free atoms, and not to free molecules.", "An organic compound can lie far above the hull and still keep, since its bonds change only over high barriers.", "The groups are judged by their atoms' distances, and leave out bonds to metals.", "A label such as C1 counts that element's sites, in the structure's order.", "The formation energy is relative to graphite, H₂ molecules, N₂ molecules and orthorhombic S₈.", "Our list of phases has no other structure of this formula, so none was compared.", "In a crystal of molecules, the gap in r²SCAN+rVV10 was typically 35 to 45% narrower than by G₀W₀ in our tests."], "values": {"formation_energy_eV_per_atom": -0.007, "energy_above_hull_meV_per_atom": 196, "cohesive_energy_eV_per_atom": 4.95, "band_gap_eV": 2.64, "gap_is_direct": false, "least_direct_gap_eV": 2.72, "density_g_per_cm3": 1.4, "volume_Å3_per_atom": 9.42, "magnetic_order": "none", "covalent_groups_of_non_metals_per_formula_unit": {"C15H15N3S": 1}, "dimensions_of_bonding": 0, "is_polar": false, "nearest_neighbours_Å": {"H–N": 1.02, "C–H": 1.08, "C–N": 1.29, "C–C": 1.39, "C–S": 1.68}, "neighbours": {"C1, C2, C3, C4, C5, C6, C7, C10, C11 and C13": "1 H at 1.08 to 1.09 Å and 2 C at 1.39 to 1.40 Å (C–C–C 119 to 121°)", "C8": "3 C (2 at 1.40 and 1 at 1.47 Å)", "C9": "2 N at 1.35 and 1.36 Å (115° apart) and 1 S at 1.68 Å", "C12 and C14": "2 C at 1.39 to 1.49 Å and 1 N at 1.29 to 1.41 Å", "C15": "3 H (2 at 1.09 and 1 at 1.10 Å) and 1 C at 1.49 Å", "H1, H2, H3, H4, H5, H6, H8, H9, H10, H11, H12, H13 and H15": "1 C at 1.08 to 1.10 Å", "H7 and H14": "1 N at 1.02 Å, facing 1 S at 2.75 to 2.97 Å (N–H···S 128 to 168°)", "N1": "1 H at 1.02 Å, 1 N at 1.35 Å and 1 C at 1.36 Å (N–N–C 120°)", "N2": "1 H at 1.02 Å and 2 C at 1.35 and 1.41 Å (C–N–C 127°)", "N3": "1 C at 1.29 Å and 1 N at 1.35 Å (C–N–N 118°)", "S": "1 C at 1.68 Å"}, "lowest_mixture_of_other_formulas": [{"formula": "C", "share_of_atoms": 0.412}, {"formula": "(NH4)2S", "space_group": "Fm-3m", "share_of_atoms": 0.324, "formation_energy_eV_per_atom": -0.377, "structure_is_from": "OQMD"}, {"formula": "CH4", "space_group": "I-43m", "share_of_atoms": 0.147, "formation_energy_eV_per_atom": -0.258, "structure_is_from": "the Materials Project"}, {"formula": "NH3", "space_group": "P2_13", "share_of_atoms": 0.118, "formation_energy_eV_per_atom": -0.365, "structure_is_from": "the Materials Project"}], "energy_above_that_mixture_meV_per_atom": 196}, "structure": {"cell": {"a": 5.762, "b": 10.217, "c": 11.341, "alpha": 106.24, "beta": 90.82, "gamma": 87.6}, "sites": [["C", "2i", 0.0266, 0.4596, 0.3344], ["C", "2i", 0.0757, 0.6967, 0.2642], ["C", "2i", 0.1045, 0.3884, 0.7829], ["C", "2i", 0.1306, 0.5074, 0.7478], ["C", "2i", 0.2078, 0.5447, 0.3814], ["C", "2i", 0.2151, 0.806, 0.9962], ["C", "2i", 0.2199, 0.8875, 0.9169], ["C", "2i", 0.2356, 0.6645, 0.3473], ["C", "2i", 0.2773, 0.9908, 0.687], ["C", "2i", 0.4067, 0.7224, 0.0072], ["C", "2i", 0.3888, 0.1968, 0.1415], ["C", "2i", 0.4186, 0.8865, 0.848], ["C", "2i", 0.3959, 0.279, 0.0624], ["C", "2i", 0.4301, 0.7528, 0.3957], ["C", "2i", 0.4327, 0.2651, 0.4967], ["H", "2i", 0.0071, 0.3672, 0.3619], ["H", "2i", 0.0934, 0.7912, 0.2402], ["H", "2i", 0.0594, 0.8075, 0.0492], ["H", "2i", 0.0717, 0.9524, 0.908], ["H", "2i", 0.2289, 0.3604, 0.8451], ["H", "2i", 0.2732, 0.5731, 0.7834], ["H", "2i", 0.2209, 0.094, 0.5598], ["H", "2i", 0.2349, 0.1973, 0.1957], ["H", "2i", 0.2467, 0.3456, 0.0575], ["H", "2i", 0.3286, 0.5171, 0.4452], ["H", "2i", 0.3772, 0.167, 0.4392], ["H", "2i", 0.2759, 0.3296, 0.5269], ["H", "2i", 0.3998, 0.6589, 0.0692], ["H", "2i", 0.416, 0.9777, 0.2274], ["H", "2i", 0.4649, 0.6903, 0.561], ["N", "2i", 0.3361, 0.0812, 0.6253], ["N", "2i", 0.4334, 0.9734, 0.7713], ["N", "2i", 0.4774, 0.8409, 0.3379], ["S", "2i", 0.0294, 0.9078, 0.6493]], "relaxed_in": "r²SCAN+rVV10", "before_relaxation": {"source": "a measured one from the Crystallography Open Database", "space_group": "P-1", "cell": {"a": 5.925, "b": 10.514, "c": 11.567, "alpha": 103.54, "beta": 91.1, "gamma": 90.19}, "sites": [["C", "2i", 0.023, 0.4682, 0.323], ["C", "2i", 0.0744, 0.709, 0.2723], ["C", "2i", 0.1037, 0.3718, 0.7773], ["C", "2i", 0.1299, 0.4918, 0.7521], ["C", "2i", 0.2018, 0.5483, 0.3714], ["C", "2i", 0.2206, 0.8087, 0.9939], ["C", "2i", 0.2246, 0.8891, 0.9149], ["C", "2i", 0.2325, 0.6695, 0.347], ["C", "2i", 0.2773, 0.9857, 0.6804], ["C", "2i", 0.4006, 0.73, 0.0053], ["C", "2i", 0.4092, 0.1922, 0.1452], ["C", "2i", 0.4104, 0.8874, 0.8445], ["C", "2i", 0.4147, 0.2709, 0.0649], ["C", "2i", 0.4304, 0.7549, 0.3968], ["C", "2i", 0.4361, 0.2717, 0.5001], ["H", "2i", 0.0056, 0.3871, 0.341], ["H", "2i", 0.0889, 0.7909, 0.2555], ["H", "2i", 0.0941, 0.8078, 0.0401], ["H", "2i", 0.1036, 0.9436, 0.9093], ["H", "2i", 0.2065, 0.3445, 0.8281], ["H", "2i", 0.2501, 0.546, 0.7855], ["H", "2i", 0.256, 0.085, 0.569], ["H", "2i", 0.2836, 0.1929, 0.1924], ["H", "2i", 0.293, 0.3246, 0.0584], ["H", "2i", 0.3043, 0.5201, 0.4217], ["H", "2i", 0.315, 0.2092, 0.4795], ["H", "2i", 0.3752, 0.3584, 0.5217], ["H", "2i", 0.3974, 0.6778, 0.06], ["H", "2i", 0.458, 0.978, 0.231], ["H", "2i", 0.4673, 0.7353, 0.5667], ["N", "2i", 0.3357, 0.0762, 0.6197], ["N", "2i", 0.4262, 0.9728, 0.7657], ["N", "2i", 0.4767, 0.8448, 0.3431], ["S", "2i", 0.0364, 0.8996, 0.6443]]}}, "measured": ["The calculation began from the structure of COD 2206173 (Acta Crystallographica E, 2005, doi:10.1107/S1600536805019070)."], "notes_on_the_results": {"notes": ["DFT reaches this structure both by itself and after a learned potential has taken the relaxation's first steps. No distortion of lower symmetry was looked for, except any that an order of spins or orbitals brings, so the crystal may be unstable against one.", "Its volume ends 9% smaller than in the measured structure from which it began. The calculation leaves out thermal and zero-point expansion.", "The strongest bonds, judged by their lengths, form separate C₁₅H₁₅N₃S groups, and the shortest contact between those is H–H at 2.20 Å. Between atoms other than H it is C–N at 3.22 Å.", "No moments survive from a start with parallel spins.", "The band gap is indirect, from the zone-boundary point k = (0, 0, 0.5) to the zone-boundary point k = (0.5, 0.5, 0). The least direct gap lies at a point near k = (0.49, −0.13, 0.37). Here k is in the reciprocal axes of the conventional cell."]}, "run_times": {"relaxation_and_ground_state": ["The learned potential PET-MAD, first guess at the structure, which DFT may not use (68 atoms): 70 s on 4 vCPUs (AMD EPYC).", "r²SCAN+rVV10 single point, 2 runs (68 atoms, 16 k-points, spin-polarised): 14 to 15 s each on 16 vCPUs (AMD EPYC).", "r²SCAN+rVV10 relaxation, 5 runs (68 atoms): from 6 s (12 k-points, 2 steps) to 24 s (16 k-points, 14 steps) on 16 vCPUs, summing to 78 s.", "r²SCAN+rVV10 single point with band energies, 3 runs (68 atoms, 16 k-points): from 14 s (bands at 45 k-points) to 49 s (bands at 90 k-points) on 16 vCPUs, summing to 87 s.", "Together these used 56 vCPU-minutes."]}}